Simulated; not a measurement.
{"formula": "Mg7Sn2Bi2", "space_group": "Cmmm", "property": "band gap under pressure", "method": {"name": "r²SCAN, from cells of slightly less and more volume with the shape and atoms relaxed, at 0 K", "program": "dft", "known_error": "In our tests of r²SCAN on nine mostly stiff crystals without moments, the gap's dE/d ln V was on average 1.0 eV from the measured one and its dE/dP 7 meV per GPa, though a soft crystal's error per GPa can be many times that."}, "notes": ["The remaining notes are on the crystal's structure and ground state.", "Without spin–orbit coupling, the gap in r²SCAN of a compound of Pb, Bi or Po can be far wider than the real one, as it is in PbTe and Bi₂Te₃."], "caution": "Some of these results are doubtful; see the notes after them.", "structure": {"cell": {"a": 9.383, "b": 9.742, "c": 6.851}, "sites": [["Mg", "2a", 0, 0, 0], ["Mg", "4l", 0, 0.5, 0.2725], ["Mg", "8m", 0.25, 0.25, 0.2442], ["Sn", "4i", 0, 0.2777, 0], ["Bi", "4h", 0.2241, 0, 0.5]], "relaxed_in": "r²SCAN", "starting_structure": "a calculated one from the Alexandria database"}, "values": {"gap_slope_with_pressure_meV_per_GPa": -53.3, "gap_slope_with_log_volume_eV": 1.79, "least_direct_gap_slope_with_log_volume_eV": 0.81, "hydrostatic_bulk_modulus_GPa": 33.6}, "ground_state": {"method": "r²SCAN", "program": "dft", "energy_above_hull_meV_per_atom": 63, "band_gap_eV": 0.09, "band_gap_with_spin_orbit_eV": 0.0, "magnetic_order": "none"}, "notes_on_the_results": {"notes": ["With 1% less and more volume (steps of 0.01 in ln V), and the shape and atoms relaxed, the pressure changes by +0.34 and −0.33 GPa, which is a bulk modulus of 33.6 GPa. Each 1% of volume changes a by 0.43%, b by 0.21% and c by 0.36%.", "The r²SCAN gap changes by −18 meV when squeezed and by +18 meV when stretched, so dE/d ln V is 1.79 eV and dE/dP is −53.3 meV per GPa.", "The least direct gap changes by −6 meV when squeezed and by +10 meV when stretched, so its dE/d ln V is 0.81 eV and its dE/dP is −24.2 meV per GPa.", "A slope of under 1 eV in the volume is within the method's error, so even its sign is unsure.", "Spin–orbit coupling closes the gap in r²SCAN, so these values, which leave it out, may be far off."]}, "run_times": {"this_property": ["r²SCAN relaxation in a fixed cell, 6 runs (11 atoms, 128 k-points): from 9 s (3 steps) to 17 s (4 steps) on 16 vCPUs (AMD EPYC), summing to 74 s.", "r²SCAN single point with band energies, 3 runs (11 atoms, 96 k-points, bands at 93 k-points): 9 to 12 s each on 16 vCPUs (AMD EPYC), summing to 31 s.", "Together these used 28 vCPU-minutes."]}}